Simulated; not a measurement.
{"formula": "Ga2Se2S", "space_group": "Cc", "property": "orbital make-up of the electronic states", "method": {"name": "r²SCAN, with Löwdin's projections of the states", "program": "our DFT code", "known_error": "In our tests on 61 crystals, our DFT code and VASP agreed within 0.05 eV on a centre and 1 point on a share nine times in ten, but another choice of orbitals often changes a share by 10 to 60% of itself, and typically moves a centre by 0.1 eV, or by 0.3 for an early metal's d and 0.7 for a metal's p."}, "notes": ["Our DFT code projects the states on free atoms' orbitals, made orthogonal by Löwdin's method, and our own script averages over energy, so counts and shares are approximate.", "A shell's centre is the mean energy of the middle 80% of its filled states, over all its element's atoms, and its marks are the means around their 10% and 90% points. Its count includes its share of the bonds, so a formally empty shell has one too.", "Energies are from the valence-band top, and states are counted down to −17 eV. A shell may have gaps between its marks, so its centre is a mean and needn't be a level. Weight in a distant band can pull a mark far out, and the centre too.", "The shares of the highest filled and the lowest empty state are means over any states that are degenerate with them. Those within 0.3 eV can differ, since a flatter band nearby can outweigh that state.", "The rest of the states lies in shells that aren't named, such as most elements' outer s, or in no orbital, as between the atoms.", "These states are calculated without spin–orbit coupling, which would split Se 4p.", "The remaining notes are on the crystal's structure and ground state.", "The gap in r²SCAN is typically 20 to 30% too narrow, by our tests."], "structure": {"cell": {"a": 11.644, "b": 6.607, "c": 7.24, "beta": 120.56}, "sites": [["Ga", "4a", 0, 0.0718, 0], ["Ga", "4a", 0.1558, 0.4101, 0.482], ["Se", "4a", 0.2063, 0.0881, 0.6332], ["Se", "4a", 0.3614, 0.3937, 0.1094], ["S", "4a", 0.0328, 0.4127, 0.107]], "relaxed_in": "r²SCAN", "starting_structure": "a calculated one from the Open Quantum Materials Database"}, "values": {"filled_shells": {"Ga 4s": {"electrons_per_atom": 1.0, "centre_eV": -7.68, "lower_mark_eV": -13.9, "upper_mark_eV": -4.5}, "Ga 4p": {"electrons_per_atom": 1.7, "centre_eV": null, "lower_mark_eV": null, "upper_mark_eV": -2.1}, "Se 4p": {"electrons_per_atom": 4.4, "centre_eV": -2.71, "lower_mark_eV": -6.0, "upper_mark_eV": -0.7}, "S 3p": {"electrons_per_atom": 4.5, "centre_eV": -3.57, "lower_mark_eV": -6.7, "upper_mark_eV": -1.6}}, "shares_within_0.3_eV_of_the_valence_band_top_percent": {"Se 4p": 88, "S 3p": 6, "Ga 4p": 4, "Ga 4s": 1, "the rest": 2}, "shares_within_0.3_eV_of_the_conduction_band_bottom_percent": {"Ga 4s": 45, "Se 4p": 23, "Ga 4p": 7, "S 3p": 7, "the rest": 18}, "shares_of_the_highest_filled_state_percent": {"Se 4p": 87, "S 3p": 7, "Ga 4p": 3, "Ga 4s": 1, "the rest": 2}, "shares_of_the_lowest_empty_state_percent": {"Ga 4s": 48, "Se 4p": 21, "Ga 4p": 6, "S 3p": 5, "the rest": 20}}, "ground_state": {"method": "r²SCAN", "program": "our DFT code", "energy_above_hull_meV_per_atom": 15, "magnetic_order": "none"}, "notes_on_the_results": {"notes": ["Part of Ga 4p lies far down, among the s bands, which pull its lower mark down to −13.6 eV, and can pull its centre too, which comes out at −6.16 eV, so neither is given as a value.", "The remaining notes are on the crystal's structure and ground state.", "Another structure of this formula, one from OQMD in space group Cc too but with its atoms arranged differently, lies 11 meV per atom below the crystal."]}, "run_times": {"this_property": ["Our DFT code, r²SCAN single point with density of states (10 atoms, 100 k-points, 1,089-point k-mesh for the density of states): 52 s on 16 vCPUs (AMD EPYC)."]}}